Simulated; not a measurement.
{"formula": "Ba2OF2", "space_group": "P4_2/mcm", "property": "band gap", "method": {"name": "HSE06, without phonons or spin–orbit coupling, but for the values that name the coupling", "program": "dft", "known_error": "In our tests on 150 semiconductors to which it gave 1 to 4 eV, HSE06 missed the measured gap by 0.3 eV on average, and was up to about 1 eV too narrow in ionic ones."}, "values": {"band_gap_eV": 3.61, "gap_type": "indirect", "valence_top_at": "Z", "conduction_bottom_at": "Γ", "least_direct_gap_eV": 3.68, "least_direct_gap_at": "Γ", "band_gap_with_spin_orbit_eV": 3.61}, "structure": {"cell": {"a": 6.295, "c": 6.29}, "sites": [["Ba", "4i", 0.2121, 0.2121, 0], ["O", "2b", 0, 0, 0.25], ["F", "4e", 0, 0.5, 0.25]], "relaxed_in": "r²SCAN", "starting_structure": "a calculated one from the Open Quantum Materials Database"}, "ground_state": {"method": "r²SCAN", "program": "dft", "energy_above_hull_meV_per_atom": 100, "band_gap_eV": 2.74, "magnetic_order": "none"}, "notes_on_the_results": {"notes": ["Spin–orbit coupling doesn't change the gap in r²SCAN on this structure, and so is taken not to change HSE06's.", "The remaining notes are on the crystal's structure and ground state.", "The crystal's relaxation began in space group P4_2/nmc with 20 atoms in the primitive cell, and ended within 0.03 Å of the higher symmetry of space group P4_2/mcm.", "Another structure of this formula, one from Alexandria in space group Ibam, lies 25 meV per atom below the crystal."]}, "run_times": {"this_property": ["HSE06 single point with band energies (10 atoms, 36 k-points, bands at 4 k-points): 9 s on 16 vCPUs (AMD EPYC).", "r²SCAN+SOC single point with band energies (10 atoms, 36 k-points, with a search for the band edges over many further k-points): 10 s on 16 vCPUs (AMD EPYC).", "Together these used 5.1 vCPU-minutes.", "Of these, the runs added for a study of the band edges with spin–orbit coupling (methods run: r²SCAN+SOC) used 2.7 vCPU-minutes.", "A calculation may also rest on runs that weren't added for it."]}}